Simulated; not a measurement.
{"formula": "BaSm2S4", "space_group": "Pnma", "property": "orbital make-up of the electronic states", "method": {"name": "r²SCAN+rVV10, with Löwdin's projections of the states", "program": "our DFT code", "known_error": "In our tests on 61 crystals, our DFT code and VASP agreed within 0.05 eV on a centre and 1 point on a share nine times in ten, but another choice of orbitals often changes a share by 10 to 60% of itself, and typically moves a centre by 0.1 eV, or by 0.3 for an early metal's d and 0.7 for a metal's p."}, "notes": ["Our DFT code projects the states on free atoms' orbitals, made orthogonal by Löwdin's method, and our own script averages over energy, so counts and shares are approximate.", "A shell's centre is the mean energy of the middle 80% of its filled states, over all its element's atoms, and its marks are the means around their 10% and 90% points. Its count includes its share of the bonds, so a formally empty shell has one too.", "Energies are from the valence-band top, and states are counted down to −17 eV. A shell may have gaps between its marks, so its centre is a mean and needn't be a level. Weight in a distant band can pull a mark far out, and the centre too.", "The shares of the highest filled and the lowest empty state are means over any states that are degenerate with them. Those within 0.3 eV can differ, since a flatter band nearby can outweigh that state.", "The rest of the states lies in shells that aren't named, such as most elements' outer s, or in no orbital, as between the atoms. Most metals' empty p shells aren't projected on, so their neighbours' counts and shares take in part of that weight.", "The empty d shell of Ba is projected on for the shares, and not for the counts.", "The d shells of Ba and Sm are wide enough to take in part of the neighbours' states, so their weight in the filled states can be too high.", "These states are calculated without spin–orbit coupling, which would split Ba 5p.", "The remaining notes are on the crystal's structure and ground state.", "Sm is calculated as trivalent, with its 4f electrons held in the core, so their moment and levels are left out. Its PAW file is pslibrary's, regenerated with an added f projector that was set by agreement with VASP.", "Sm's empty 4f level may really lie below the conduction band, and narrow the gap.", "The gap in r²SCAN+rVV10 is usually too narrow, unless a real 4f level lies inside it."], "values": {"filled_shells": {"Ba 5p": {"electrons_per_atom": 6.0, "centre_eV": -11.95, "lower_mark_eV": -12.6, "upper_mark_eV": -10.8}, "Sm 5d": {"electrons_per_atom": 1.8, "centre_eV": null, "lower_mark_eV": null, "upper_mark_eV": -1.1}, "S 3p": {"electrons_per_atom": 4.9, "centre_eV": -1.63, "lower_mark_eV": -2.8, "upper_mark_eV": -0.6}}, "shares_within_0.3_eV_of_the_valence_band_top_percent": {"S 3p": 94, "Sm 5d": 3, "Ba 5d": 1, "the rest": 2}, "shares_within_0.3_eV_of_the_conduction_band_bottom_percent": {"Sm 5d": 54, "Ba 5d": 32, "S 3p": 6, "the rest": 7}, "shares_of_the_highest_filled_state_percent": {"S 3p": 96, "Sm 5d": 2, "the rest": 2}, "shares_of_the_lowest_empty_state_percent": {"Sm 5d": 54, "Ba 5d": 34, "S 3p": 4, "the rest": 8}}, "structure": {"cell": {"a": 12.246, "b": 4.12, "c": 14.716}, "sites": [["Ba", "4c", 0.2463, 0.25, 0.1596], ["Sm", "4c", 0.0766, 0.25, 0.3932], ["Sm", "4c", 0.0757, 0.25, 0.8961], ["S", "4c", 0.0778, 0.25, 0.5803], ["S", "4c", 0.2886, 0.25, 0.8278], ["S", "4c", 0.369, 0.25, 0.5211], ["S", "4c", 0.4835, 0.25, 0.2822]], "relaxed_in": "r²SCAN+rVV10", "starting_structure": "a measured one from the Crystallography Open Database"}, "ground_state": {"method": "r²SCAN+rVV10", "program": "our DFT code", "energy_above_hull_meV_per_atom": 0, "magnetic_order_without_4f_moments": "none"}, "notes_on_the_results": {"notes": ["Part of Sm 5d lies far down, among the s bands, which pull its lower mark down to −11.2 eV, and can pull its centre too, which comes out at −3.00 eV, so neither is given as a value.", "The highest energy at which Ba 5p holds most of the states is −11.62 eV, with no empty range between that and the next filled states."]}, "run_times": {"this_property": ["Our DFT code, r²SCAN+rVV10 single point with density of states, 2 runs (28 atoms, 54 k-points, 280-point k-mesh for the density of states): 90 s to 1.9 min each on 16 vCPUs (AMD EPYC).", "Of these, the runs added for the analysis of the shells (methods run: r²SCAN+rVV10) used 30 vCPU-minutes.", "Of these, the runs added for the analysis of the band edges (methods run: r²SCAN+rVV10) used 24 vCPU-minutes.", "A calculation may also rest on runs that weren't added for it."]}}